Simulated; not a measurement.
{"material": "amorphous Ta₀.₆Ti₀.₄O₁.₉₇N₀.₂₂ on 4H-SiC", "family": "amorphous insulators on GaN and silicon carbide", "design": {"channel": "4H-SiC", "host": "Ta", "guest": "Ti", "share": 0.4, "nitrogen": 0.1}, "what": "one periodic stack of amorphous Ta₀.₆Ti₀.₄O₁.₉₇N₀.₂₂ and 4H-SiC(0001), with two interfaces", "formula": "Ta18Ti12C120H24N8O69Si120", "method": "Quenched from the melt with the learned potential PET-MAD, and partly relaxed in r²SCAN with the channel's inner planes held. The barriers use this stack's line-up, HSE06 edges for the channel, and dielectric-dependent PBE0 edges for the vibrating glass. The channel is two mirrored halves, whose backs are capped with hydrogen and face each other across a gap.", "check_against_measurements": {"summary": "Barriers for holes were compared with 18 photoemission values from three groups, mostly of simple oxides on GaN. A change of insulator within one group's values was 0.63 eV off, against 1.03 eV for predicting no change, but among the metal oxides alone it was hardly better than predicting no change. Barriers for electrons failed the same check (1.6 eV off, no better than no change), and oxynitrides, the interface's own dipole and the other properties are unchecked.", "properties": {"barrier for holes": {"bar": "missed, with an error in a change of 0.63 eV, where 0.5 was allowed and predicting no change gives 1.03", "least_change_taken_as_resolved": "0.65 eV"}}, "failed": {"barrier for electrons": "an error in a change of 1.63 eV, against a bar of 0.50 and 1.60 for predicting no change"}}, "caveats": ["The hybrid's gaps of these glasses can miss those of real films by about 2 eV either way. Silica's is 9.9 eV against a measured 8.9 (Afanas'ev and Stesmans, 2000), and MgO's barriers on GaN are 2.3 eV for holes and 0.1 for electrons, against a measured 1.2 and 2.8 (Supardan and colleagues, 2019)."], "caution": "Some of these results are doubtful; see the notes after them.", "quench_ps": 13.8, "barriers_ev": {"electrons": -0.081, "holes": 1.515}, "r2scan_gap_at_one_k_point_ev": 1.68, "largest_force_left_ev_angstrom": 0.069, "structure_from_learned_potential": {"lattice_angstrom": [[9.228, 5.328, 0.0], [-9.228, 5.328, 0.0], [0.0, 0.0, 46.017]], "sites_fractional": [["Si", 0.0027, 0.5038, 0.5957], ["Si", 0.1632, 0.8328, 0.5929], ["Si", 0.9971, 0.0038, 0.5962], ["Si", 0.1706, 0.3394, 0.5988], ["Si", 0.3357, 0.6704, 0.595], ["Si", 0.3305, 0.1646, 0.5964], ["Si", 0.5017, 0.5027, 0.5959], ["Si", 0.6682, 0.8385, 0.5949], ["Si", 0.4983, 0.0024, 0.5954], ["Si", 0.6652, 0.3356, 0.5946], ["Si", 0.8348, 0.672, 0.5952], ["Si", 0.8351, 0.1746, 0.595], ["C", 0.1675, 0.6673, 0.5814], ["C", 0.3317, 0.0003, 0.5813], ["C", 0.1663, 0.1697, 0.5835], ["C", 0.3355, 0.503, 0.582], ["C", 0.5011, 0.8373, 0.5819], ["C", 0.4982, 0.3334, 0.5825], ["C", 0.6679, 0.6699, 0.5819], ["C", 0.8334, 0.0061, 0.5817], ["C", 0.6657, 0.1694, 0.5818], ["C", 0.8341, 0.5031, 0.5821], ["C", 0.9983, 0.8375, 0.5812], ["C", 0.0038, 0.3382, 0.5825], ["Si", 0.1667, 0.666, 0.5405], ["Si", 0.3331, 0.0003, 0.5406], ["Si", 0.1665, 0.1675, 0.5418], ["Si", 0.3334, 0.5, 0.5412], ["Si", 0.5001, 0.8339, 0.5409], ["Si", 0.4993, 0.3332, 0.541], ["Si", 0.6666, 0.6671, 0.5409], ["Si", 0.8336, 0.0014, 0.5408], ["Si", 0.6664, 0.167, 0.5407], ["Si", 0.8335, 0.5004, 0.5409], ["Si", 0.9993, 0.8343, 0.5405], ["Si", 0.0014, 0.3343, 0.5413], ["C", 0.1667, 0.5, 0.5272], ["C", 0.3333, 0.8333, 0.5272], ["C", 0.1667, 1.0, 0.5272], ["C", 0.3333, 0.3333, 0.5272], ["C", 0.5, 0.6667, 0.5272], ["C", 0.5, 0.1667, 0.5272], ["C", 0.6667, 0.5, 0.5272], ["C", 0.8333, 0.8333, 0.5272], ["C", 0.6667, 1.0, 0.5272], ["C", 0.8333, 0.3333, 0.5272], ["C", 0.0, 0.6667, 0.5272], ["C", 0.0, 0.1667, 0.5272], ["Si", 0.1667, 0.5, 0.4861], ["Si", 0.3333, 0.8333, 0.4861], ["Si", 0.1667, 1.0, 0.4861], ["Si", 0.3333, 0.3333, 0.4861], ["Si", 0.5, 0.6667, 0.4861], ["Si", 0.5, 0.1667, 0.4861], ["Si", 0.6667, 0.5, 0.4861], ["Si", 0.8333, 0.8333, 0.4861], ["Si", 0.6667, 1.0, 0.4861], ["Si", 0.8333, 0.3333, 0.4861], ["Si", 0.0, 0.6667, 0.4861], ["Si", 0.0, 0.1667, 0.4861], ["C", 0.1667, 0.6667, 0.4724], ["C", 0.3333, 0.0, 0.4724], ["C", 0.1667, 0.1667, 0.4724], ["C", 0.3333, 0.5, 0.4724], ["C", 0.5, 0.8333, 0.4724], ["C", 0.5, 0.3333, 0.4724], ["C", 0.6667, 0.6667, 0.4724], ["C", 0.8333, 0.0, 0.4724], ["C", 0.6667, 0.1667, 0.4724], ["C", 0.8333, 0.5, 0.4724], ["C", 0.0, 0.8333, 0.4724], ["C", 0.0, 0.3333, 0.4724], ["Si", 0.1667, 0.6667, 0.4314], ["Si", 0.3333, 0.0, 0.4314], ["Si", 0.1667, 0.1667, 0.4314], ["Si", 0.3333, 0.5, 0.4314], ["Si", 0.5, 0.8333, 0.4314], ["Si", 0.5, 0.3333, 0.4314], ["Si", 0.6667, 0.6667, 0.4314], ["Si", 0.8333, 0.0, 0.4314], ["Si", 0.6667, 0.1667, 0.4314], ["Si", 0.8333, 0.5, 0.4314], ["Si", 0.0, 0.8333, 0.4314], ["Si", 0.0, 0.3333, 0.4314], ["C", 1.0, 0.5, 0.4178], ["C", 0.1667, 0.8333, 0.4178], ["C", 0.0, 0.0, 0.4178], ["C", 0.1667, 0.3333, 0.4178], ["C", 0.3333, 0.6667, 0.4178], ["C", 0.3333, 0.1667, 0.4178], ["C", 0.5, 0.5, 0.4178], ["C", 0.6667, 0.8333, 0.4178], ["C", 0.5, 1.0, 0.4178], ["C", 0.6667, 0.3333, 0.4178], ["C", 0.8333, 0.6667, 0.4178], ["C", 0.8333, 0.1667, 0.4178], ["Si", 1.0, 0.5, 0.3767], ["Si", 0.1667, 0.8333, 0.3767], ["Si", 0.0, 0.0, 0.3767], ["Si", 0.1667, 0.3333, 0.3767], ["Si", 0.3333, 0.6667, 0.3767], ["Si", 0.3333, 0.1667, 0.3767], ["Si", 0.5, 0.5, 0.3767], ["Si", 0.6667, 0.8333, 0.3767], ["Si", 0.5, 1.0, 0.3767], ["Si", 0.6667, 0.3333, 0.3767], ["Si", 0.8333, 0.6667, 0.3767], ["Si", 0.8333, 0.1667, 0.3767], ["C", 0.1667, 0.6667, 0.363], ["C", 0.3333, 0.0, 0.363], ["C", 0.1667, 0.1667, 0.363], ["C", 0.3333, 0.5, 0.363], ["C", 0.5, 0.8333, 0.363], ["C", 0.5, 0.3333, 0.363], ["C", 0.6667, 0.6667, 0.363], ["C", 0.8333, 0.0, 0.363], ["C", 0.6667, 0.1667, 0.363], ["C", 0.8333, 0.5, 0.363], ["C", 0.0, 0.8333, 0.363], ["C", 0.0, 0.3333, 0.363], ["H", 0.1667, 0.6667, 0.3397], ["H", 0.3333, 0.0, 0.3397], ["H", 0.1667, 0.1667, 0.3397], ["H", 0.3333, 0.5, 0.3397], ["H", 0.5, 0.8333, 0.3397], ["H", 0.5, 0.3333, 0.3397], ["H", 0.6667, 0.6667, 0.3397], ["H", 0.8333, 0.0, 0.3397], ["H", 0.6667, 0.1667, 0.3397], ["H", 0.8333, 0.5, 0.3397], ["H", 0.0, 0.8333, 0.3397], ["H", 0.0, 0.3333, 0.3397], ["Si", 0.0001, 0.4972, 0.9993], ["Si", 0.1625, 0.8328, 0.9983], ["Si", 0.9952, 0.9945, 0.0005], ["Si", 0.1649, 0.3317, 0.0012], ["Si", 0.3345, 0.6654, 0.0014], ["Si", 0.3333, 0.1652, 0.9971], ["Si", 0.4953, 0.4945, 0.9996], ["Si", 0.6665, 0.8297, 0.0014], ["Si", 0.5049, 0.9997, 0.0002], ["Si", 0.6666, 0.333, 0.0006], ["Si", 0.8343, 0.6661, 0.0001], ["Si", 0.8348, 0.168, 0.9998], ["C", 0.1665, 0.667, 0.0123], ["C", 0.3343, 0.9986, 0.0114], ["C", 0.1663, 0.1639, 0.0124], ["C", 0.3317, 0.4982, 0.0145], ["C", 0.4998, 0.8321, 0.0143], ["C", 0.497, 0.3302, 0.0131], ["C", 0.6645, 0.6617, 0.0133], ["C", 0.8316, 0.9998, 0.0137], ["C", 0.6678, 0.1655, 0.0141], ["C", 0.8352, 0.4999, 0.0134], ["C", 0.9998, 0.8318, 0.0146], ["C", 0.9995, 0.332, 0.0142], ["Si", 0.1662, 0.6669, 0.0542], ["Si", 0.3335, 0.0001, 0.0537], ["Si", 0.1671, 0.1661, 0.0542], ["Si", 0.3332, 0.4997, 0.0551], ["Si", 0.4999, 0.8334, 0.0551], ["Si", 0.4989, 0.3325, 0.0543], ["Si", 0.6663, 0.6654, 0.0545], ["Si", 0.8331, 0.0002, 0.0547], ["Si", 0.6669, 0.1663, 0.0548], ["Si", 0.834, 0.5002, 0.0545], ["Si", 0.0002, 0.833, 0.0549], ["Si", 0.9996, 0.3331, 0.0549], ["C", 0.1667, 0.5, 0.0683], ["C", 0.3333, 0.8333, 0.0683], ["C", 0.1667, 1.0, 0.0683], ["C", 0.3333, 0.3333, 0.0683], ["C", 0.5, 0.6667, 0.0683], ["C", 0.5, 0.1667, 0.0683], ["C", 0.6667, 0.5, 0.0683], ["C", 0.8333, 0.8333, 0.0683], ["C", 0.6667, 1.0, 0.0683], ["C", 0.8333, 0.3333, 0.0683], ["C", 0.0, 0.6667, 0.0683], ["C", 0.0, 0.1667, 0.0683], ["Si", 0.1667, 0.5, 0.1094], ["Si", 0.3333, 0.8333, 0.1094], ["Si", 0.1667, 1.0, 0.1094], ["Si", 0.3333, 0.3333, 0.1094], ["Si", 0.5, 0.6667, 0.1094], ["Si", 0.5, 0.1667, 0.1094], ["Si", 0.6667, 0.5, 0.1094], ["Si", 0.8333, 0.8333, 0.1094], ["Si", 0.6667, 1.0, 0.1094], ["Si", 0.8333, 0.3333, 0.1094], ["Si", 0.0, 0.6667, 0.1094], ["Si", 0.0, 0.1667, 0.1094], ["C", 0.1667, 0.6667, 0.1231], ["C", 0.3333, 0.0, 0.1231], ["C", 0.1667, 0.1667, 0.1231], ["C", 0.3333, 0.5, 0.1231], ["C", 0.5, 0.8333, 0.1231], ["C", 0.5, 0.3333, 0.1231], ["C", 0.6667, 0.6667, 0.1231], ["C", 0.8333, 0.0, 0.1231], ["C", 0.6667, 0.1667, 0.1231], ["C", 0.8333, 0.5, 0.1231], ["C", 0.0, 0.8333, 0.1231], ["C", 0.0, 0.3333, 0.1231], ["Si", 0.1667, 0.6667, 0.1642], ["Si", 0.3333, 0.0, 0.1642], ["Si", 0.1667, 0.1667, 0.1642], ["Si", 0.3333, 0.5, 0.1642], ["Si", 0.5, 0.8333, 0.1642], ["Si", 0.5, 0.3333, 0.1642], ["Si", 0.6667, 0.6667, 0.1642], ["Si", 0.8333, 0.0, 0.1642], ["Si", 0.6667, 0.1667, 0.1642], ["Si", 0.8333, 0.5, 0.1642], ["Si", 0.0, 0.8333, 0.1642], ["Si", 0.0, 0.3333, 0.1642], ["C", 1.0, 0.5, 0.1777], ["C", 0.1667, 0.8333, 0.1777], ["C", 0.0, 0.0, 0.1777], ["C", 0.1667, 0.3333, 0.1777], ["C", 0.3333, 0.6667, 0.1777], ["C", 0.3333, 0.1667, 0.1777], ["C", 0.5, 0.5, 0.1777], ["C", 0.6667, 0.8333, 0.1777], ["C", 0.5, 1.0, 0.1777], ["C", 0.6667, 0.3333, 0.1777], ["C", 0.8333, 0.6667, 0.1777], ["C", 0.8333, 0.1667, 0.1777], ["Si", 1.0, 0.5, 0.2189], ["Si", 0.1667, 0.8333, 0.2189], ["Si", 0.0, 0.0, 0.2189], ["Si", 0.1667, 0.3333, 0.2189], ["Si", 0.3333, 0.6667, 0.2189], ["Si", 0.3333, 0.1667, 0.2189], ["Si", 0.5, 0.5, 0.2189], ["Si", 0.6667, 0.8333, 0.2189], ["Si", 0.5, 1.0, 0.2189], ["Si", 0.6667, 0.3333, 0.2189], ["Si", 0.8333, 0.6667, 0.2189], ["Si", 0.8333, 0.1667, 0.2189], ["C", 0.1667, 0.6667, 0.2326], ["C", 0.3333, 0.0, 0.2326], ["C", 0.1667, 0.1667, 0.2326], ["C", 0.3333, 0.5, 0.2326], ["C", 0.5, 0.8333, 0.2326], ["C", 0.5, 0.3333, 0.2326], ["C", 0.6667, 0.6667, 0.2326], ["C", 0.8333, 0.0, 0.2326], ["C", 0.6667, 0.1667, 0.2326], ["C", 0.8333, 0.5, 0.2326], ["C", 0.0, 0.8333, 0.2326], ["C", 0.0, 0.3333, 0.2326], ["H", 0.1667, 0.6667, 0.2558], ["H", 0.3333, 0.0, 0.2558], ["H", 0.1667, 0.1667, 0.2558], ["H", 0.3333, 0.5, 0.2558], ["H", 0.5, 0.8333, 0.2558], ["H", 0.5, 0.3333, 0.2558], ["H", 0.6667, 0.6667, 0.2558], ["H", 0.8333, 0.0, 0.2558], ["H", 0.6667, 0.1667, 0.2558], ["H", 0.8333, 0.5, 0.2558], ["H", 0.0, 0.8333, 0.2558], ["H", 0.0, 0.3333, 0.2558], ["O", 0.8418, 0.5264, 0.6723], ["Ti", 0.3763, 0.0402, 0.6566], ["Ta", 0.2526, 0.5632, 0.8321], ["Ta", 0.628, 0.025, 0.7042], ["O", 0.7313, 0.43, 0.7359], ["Ta", 0.3484, 0.2817, 0.848], ["O", 0.463, 0.4791, 0.9644], ["O", 0.1528, 0.1508, 0.8474], ["O", 0.8992, 0.7508, 0.9073], ["O", 0.7578, 0.3515, 0.8247], ["O", 0.8402, 0.679, 0.6313], ["O", 0.1068, 0.6482, 0.6895], ["O", 0.4505, 0.9, 0.6862], ["O", 0.8348, 0.2054, 0.6303], ["Ti", 0.8212, 0.7353, 0.8727], ["O", 0.5571, 0.0092, 0.868], ["O", 0.7839, 0.0012, 0.685], ["O", 0.6839, 0.7014, 0.6764], ["O", 0.3826, 0.525, 0.7599], ["Ti", 0.6218, 0.1619, 0.8376], ["O", 0.3397, 0.2778, 0.8035], ["O", 0.9181, 0.9527, 0.87], ["O", 0.1424, 0.8349, 0.9627], ["O", 0.6416, 0.5612, 0.8782], ["Ta", 0.6772, 0.2, 0.9392], ["O", 0.7942, 0.587, 0.79], ["Ta", 0.4781, 0.6547, 0.7276], ["Ta", 0.3322, 0.8843, 0.8065], ["O", 0.2672, 0.8619, 0.843], ["O", 0.279, 0.9758, 0.892], ["O", 0.5212, 0.1694, 0.9149], ["O", 0.3298, 0.162, 0.9612], ["Ta", 0.821, 0.8864, 0.6602], ["O", 0.843, 0.1846, 0.9638], ["O", 0.0099, 0.4855, 0.9638], ["O", 0.6709, 0.3408, 0.6315], ["Ti", 0.0845, 0.1179, 0.887], ["Ti", 0.3697, 0.8827, 0.8795], ["O", 0.8455, 0.326, 0.9171], ["N", 0.3768, 0.4793, 0.847], ["O", 0.1447, 0.8137, 0.6279], ["Ti", 0.1222, 0.9357, 0.7535], ["O", 0.1202, 0.3586, 0.7495], ["Ta", 0.2673, 0.3083, 0.7692], ["Ta", 0.1808, 0.5371, 0.7668], ["O", 0.2156, 0.9004, 0.6763], ["N", 0.5095, 0.5077, 0.6334], ["Ta", 0.8238, 0.3472, 0.6542], ["O", 0.3733, 0.8235, 0.9167], ["Ta", 0.9012, 0.536, 0.8171], ["O", 0.3437, 0.6735, 0.6308], ["O", 0.6777, 0.9903, 0.9157], ["O", 0.5671, 0.4183, 0.6902], ["Ti", 0.9861, 0.8339, 0.9435], ["Ti", 0.267, 0.8026, 0.7056], ["Ta", 0.5069, 0.6264, 0.8763], ["O", 0.6537, 0.8241, 0.9661], ["Ti", 0.3238, 0.4997, 0.9439], ["N", 0.318, 0.6998, 0.7995], ["Ta", 0.0249, 0.7214, 0.6612], ["O", 0.1644, 0.3447, 0.9652], ["O", 0.4895, 0.2191, 0.8477], ["O", 0.135, 0.1126, 0.7583], ["O", 0.9522, 0.7805, 0.7441], ["O", 0.1057, 0.0231, 0.9188], ["O", 0.7912, 0.1371, 0.8451], ["O", 0.4113, 0.2913, 0.7435], ["O", 0.5238, 0.0444, 0.8066], ["O", 0.2907, 0.6852, 0.7367], ["O", 0.4776, 0.1572, 0.6857], ["Ta", 0.348, 0.5203, 0.6519], ["O", 0.9743, 0.9723, 0.9656], ["O", 0.1754, 0.4531, 0.9175], ["O", 0.3522, 0.6933, 0.8654], ["N", 0.3098, 0.262, 0.8935], ["O", 0.3306, 0.1453, 0.6317], ["O", 0.9943, 0.5074, 0.632], ["O", 0.1963, 0.4177, 0.8001], ["O", 0.5299, 0.9966, 0.9638], ["O", 0.2556, 0.9265, 0.7312], ["O", 0.0201, 0.5473, 0.781], ["O", 0.6422, 0.6361, 0.7374], ["O", 0.3503, 0.6648, 0.9649], ["Ta", 0.7706, 0.0176, 0.8757], ["Ti", 0.6623, 0.5384, 0.6606], ["N", 0.666, 0.3225, 0.9644], ["O", 0.592, 0.1304, 0.7327], ["O", 0.4918, 0.0089, 0.6308], ["O", 0.0623, 0.5245, 0.8375], ["Ti", 0.7849, 0.6093, 0.7514], ["Ta", 0.5524, 0.2878, 0.7201], ["Ta", 0.3256, 0.1309, 0.919], ["O", 0.4827, 0.6493, 0.9181], ["O", 0.9735, 0.9949, 0.6315], ["O", 0.5937, 0.8685, 0.7286], ["N", 0.6599, 0.8064, 0.8651], ["Ta", 0.531, 0.8395, 0.9377], ["O", 0.9538, 0.1698, 0.8972], ["O", 0.9577, 0.8351, 0.678], ["O", 0.1873, 0.9016, 0.7877], ["Ti", 0.0036, 0.3534, 0.9375], ["O", 0.8463, 0.6809, 0.9649], ["O", 0.9006, 0.666, 0.8449], ["N", 0.1867, 0.3599, 0.6356], ["N", 0.3864, 0.5635, 0.6933], ["O", 0.761, 0.2304, 0.6867], ["O", 0.6811, 0.8497, 0.6302]]}, "structure_after_r2scan": {"lattice_angstrom": [[9.228, 5.328, 0.0], [-9.228, 5.328, 0.0], [0.0, 0.0, 46.017]], "sites_fractional": [["Si", 0.0019, 0.5028, 0.5955], ["Si", 0.1641, 0.8323, 0.5932], ["Si", 0.9975, 0.0016, 0.5961], ["Si", 0.1693, 0.3367, 0.5985], ["Si", 0.3356, 0.6689, 0.5954], ["Si", 0.3297, 0.163, 0.5962], ["Si", 0.5019, 0.5012, 0.5957], ["Si", 0.6683, 0.8366, 0.5952], ["Si", 0.4977, 0.0009, 0.5956], ["Si", 0.6652, 0.3341, 0.5944], ["Si", 0.8341, 0.6695, 0.595], ["Si", 0.8352, 0.1732, 0.5949], ["C", 0.1677, 0.6667, 0.5817], ["C", 0.3317, 0.9994, 0.5812], ["C", 0.1657, 0.1679, 0.5834], ["C", 0.3352, 0.5017, 0.5821], ["C", 0.5011, 0.836, 0.5823], ["C", 0.498, 0.3318, 0.5825], ["C", 0.6678, 0.6687, 0.5818], ["C", 0.8334, 0.0047, 0.5819], ["C", 0.6655, 0.1677, 0.582], ["C", 0.8335, 0.5013, 0.582], ["C", 0.9987, 0.8356, 0.5814], ["C", 0.0033, 0.3371, 0.5824], ["Si", 0.1669, 0.6659, 0.5406], ["Si", 0.333, 1.0, 0.5406], ["Si", 0.1663, 0.167, 0.5416], ["Si", 0.3335, 0.5, 0.5412], ["Si", 0.5001, 0.8337, 0.541], ["Si", 0.4992, 0.3328, 0.541], ["Si", 0.6667, 0.6669, 0.5409], ["Si", 0.8335, 0.0011, 0.5409], ["Si", 0.6662, 0.1666, 0.5408], ["Si", 0.8334, 0.5002, 0.5408], ["Si", 0.9994, 0.834, 0.5406], ["Si", 0.0014, 0.3342, 0.5412], ["C", 0.1667, 0.5, 0.5272], ["C", 0.3333, 0.8333, 0.5272], ["C", 0.1667, 1.0, 0.5272], ["C", 0.3333, 0.3333, 0.5272], ["C", 0.5, 0.6667, 0.5272], ["C", 0.5, 0.1667, 0.5272], ["C", 0.6667, 0.5, 0.5272], ["C", 0.8333, 0.8333, 0.5272], ["C", 0.6667, 1.0, 0.5272], ["C", 0.8333, 0.3333, 0.5272], ["C", 0.0, 0.6667, 0.5272], ["C", 0.0, 0.1667, 0.5272], ["Si", 0.1667, 0.5, 0.4861], ["Si", 0.3333, 0.8333, 0.4861], ["Si", 0.1667, 1.0, 0.4861], ["Si", 0.3333, 0.3333, 0.4861], ["Si", 0.5, 0.6667, 0.4861], ["Si", 0.5, 0.1667, 0.4861], ["Si", 0.6667, 0.5, 0.4861], ["Si", 0.8333, 0.8333, 0.4861], ["Si", 0.6667, 1.0, 0.4861], ["Si", 0.8333, 0.3333, 0.4861], ["Si", 0.0, 0.6667, 0.4861], ["Si", 0.0, 0.1667, 0.4861], ["C", 0.1667, 0.6667, 0.4724], ["C", 0.3333, 0.0, 0.4724], ["C", 0.1667, 0.1667, 0.4724], ["C", 0.3333, 0.5, 0.4724], ["C", 0.5, 0.8333, 0.4724], ["C", 0.5, 0.3333, 0.4724], ["C", 0.6667, 0.6667, 0.4724], ["C", 0.8333, 0.0, 0.4724], ["C", 0.6667, 0.1667, 0.4724], ["C", 0.8333, 0.5, 0.4724], ["C", 0.0, 0.8333, 0.4724], ["C", 0.0, 0.3333, 0.4724], ["Si", 0.1667, 0.6667, 0.4314], ["Si", 0.3333, 0.0, 0.4314], ["Si", 0.1667, 0.1667, 0.4314], ["Si", 0.3333, 0.5, 0.4314], ["Si", 0.5, 0.8333, 0.4314], ["Si", 0.5, 0.3333, 0.4314], ["Si", 0.6667, 0.6667, 0.4314], ["Si", 0.8333, 0.0, 0.4314], ["Si", 0.6667, 0.1667, 0.4314], ["Si", 0.8333, 0.5, 0.4314], ["Si", 0.0, 0.8333, 0.4314], ["Si", 0.0, 0.3333, 0.4314], ["C", 1.0, 0.5, 0.4178], ["C", 0.1667, 0.8333, 0.4178], ["C", 0.0, 0.0, 0.4178], ["C", 0.1667, 0.3333, 0.4178], ["C", 0.3333, 0.6667, 0.4178], ["C", 0.3333, 0.1667, 0.4178], ["C", 0.5, 0.5, 0.4178], ["C", 0.6667, 0.8333, 0.4178], ["C", 0.5, 1.0, 0.4178], ["C", 0.6667, 0.3333, 0.4178], ["C", 0.8333, 0.6667, 0.4178], ["C", 0.8333, 0.1667, 0.4178], ["Si", 1.0, 0.5, 0.3767], ["Si", 0.1667, 0.8333, 0.3767], ["Si", 0.0, 0.0, 0.3767], ["Si", 0.1667, 0.3333, 0.3767], ["Si", 0.3333, 0.6667, 0.3767], ["Si", 0.3333, 0.1667, 0.3767], ["Si", 0.5, 0.5, 0.3767], ["Si", 0.6667, 0.8333, 0.3767], ["Si", 0.5, 1.0, 0.3767], ["Si", 0.6667, 0.3333, 0.3767], ["Si", 0.8333, 0.6667, 0.3767], ["Si", 0.8333, 0.1667, 0.3767], ["C", 0.1667, 0.6667, 0.363], ["C", 0.3333, 0.0, 0.363], ["C", 0.1667, 0.1667, 0.363], ["C", 0.3333, 0.5, 0.363], ["C", 0.5, 0.8333, 0.363], ["C", 0.5, 0.3333, 0.363], ["C", 0.6667, 0.6667, 0.363], ["C", 0.8333, 0.0, 0.363], ["C", 0.6667, 0.1667, 0.363], ["C", 0.8333, 0.5, 0.363], ["C", 0.0, 0.8333, 0.363], ["C", 0.0, 0.3333, 0.363], ["H", 0.1667, 0.6667, 0.3397], ["H", 0.3333, 0.0, 0.3397], ["H", 0.1667, 0.1667, 0.3397], ["H", 0.3333, 0.5, 0.3397], ["H", 0.5, 0.8333, 0.3397], ["H", 0.5, 0.3333, 0.3397], ["H", 0.6667, 0.6667, 0.3397], ["H", 0.8333, 0.0, 0.3397], ["H", 0.6667, 0.1667, 0.3397], ["H", 0.8333, 0.5, 0.3397], ["H", 0.0, 0.8333, 0.3397], ["H", 0.0, 0.3333, 0.3397], ["Si", 0.0003, 0.4978, 0.9998], ["Si", 0.1629, 0.8322, 0.9986], ["Si", 0.9955, 0.9942, 0.0002], ["Si", 0.165, 0.3314, 0.0015], ["Si", 0.3345, 0.6655, 0.0015], ["Si", 0.3335, 0.1648, 0.9969], ["Si", 0.4953, 0.4942, 0.9999], ["Si", 0.6664, 0.8291, 0.0012], ["Si", 0.5051, 0.9992, 0.0002], ["Si", 0.6669, 0.3331, 0.0003], ["Si", 0.834, 0.6656, 0.0003], ["Si", 0.8352, 0.1675, 0.0001], ["C", 0.1669, 0.6669, 0.0125], ["C", 0.3347, 0.9985, 0.0113], ["C", 0.1663, 0.1635, 0.0123], ["C", 0.3319, 0.4984, 0.0146], ["C", 0.5002, 0.8319, 0.0142], ["C", 0.4975, 0.3299, 0.0131], ["C", 0.6646, 0.6617, 0.0133], ["C", 0.8319, 0.9991, 0.0135], ["C", 0.6679, 0.1655, 0.014], ["C", 0.8349, 0.4996, 0.0135], ["C", 0.9999, 0.8318, 0.0146], ["C", 0.9996, 0.3321, 0.0143], ["Si", 0.1663, 0.6669, 0.0543], ["Si", 0.3335, 1.0, 0.0537], ["Si", 0.1669, 0.1659, 0.0541], ["Si", 0.3331, 0.4997, 0.0551], ["Si", 0.4999, 0.8333, 0.0551], ["Si", 0.499, 0.3323, 0.0542], ["Si", 0.6662, 0.6653, 0.0546], ["Si", 0.8331, 0.0, 0.0547], ["Si", 0.6669, 0.1662, 0.0548], ["Si", 0.8338, 0.5001, 0.0545], ["Si", 0.0002, 0.833, 0.0549], ["Si", 0.9995, 0.333, 0.055], ["C", 0.1667, 0.5, 0.0683], ["C", 0.3333, 0.8333, 0.0683], ["C", 0.1667, 1.0, 0.0683], ["C", 0.3333, 0.3333, 0.0683], ["C", 0.5, 0.6667, 0.0683], ["C", 0.5, 0.1667, 0.0683], ["C", 0.6667, 0.5, 0.0683], ["C", 0.8333, 0.8333, 0.0683], ["C", 0.6667, 1.0, 0.0683], ["C", 0.8333, 0.3333, 0.0683], ["C", 0.0, 0.6667, 0.0683], ["C", 0.0, 0.1667, 0.0683], ["Si", 0.1667, 0.5, 0.1094], ["Si", 0.3333, 0.8333, 0.1094], ["Si", 0.1667, 1.0, 0.1094], ["Si", 0.3333, 0.3333, 0.1094], ["Si", 0.5, 0.6667, 0.1094], ["Si", 0.5, 0.1667, 0.1094], ["Si", 0.6667, 0.5, 0.1094], ["Si", 0.8333, 0.8333, 0.1094], ["Si", 0.6667, 1.0, 0.1094], ["Si", 0.8333, 0.3333, 0.1094], ["Si", 0.0, 0.6667, 0.1094], ["Si", 0.0, 0.1667, 0.1094], ["C", 0.1667, 0.6667, 0.1231], ["C", 0.3333, 0.0, 0.1231], ["C", 0.1667, 0.1667, 0.1231], ["C", 0.3333, 0.5, 0.1231], ["C", 0.5, 0.8333, 0.1231], ["C", 0.5, 0.3333, 0.1231], ["C", 0.6667, 0.6667, 0.1231], ["C", 0.8333, 0.0, 0.1231], ["C", 0.6667, 0.1667, 0.1231], ["C", 0.8333, 0.5, 0.1231], ["C", 0.0, 0.8333, 0.1231], ["C", 0.0, 0.3333, 0.1231], ["Si", 0.1667, 0.6667, 0.1642], ["Si", 0.3333, 0.0, 0.1642], ["Si", 0.1667, 0.1667, 0.1642], ["Si", 0.3333, 0.5, 0.1642], ["Si", 0.5, 0.8333, 0.1642], ["Si", 0.5, 0.3333, 0.1642], ["Si", 0.6667, 0.6667, 0.1642], ["Si", 0.8333, 0.0, 0.1642], ["Si", 0.6667, 0.1667, 0.1642], ["Si", 0.8333, 0.5, 0.1642], ["Si", 0.0, 0.8333, 0.1642], ["Si", 0.0, 0.3333, 0.1642], ["C", 1.0, 0.5, 0.1777], ["C", 0.1667, 0.8333, 0.1777], ["C", 0.0, 0.0, 0.1777], ["C", 0.1667, 0.3333, 0.1777], ["C", 0.3333, 0.6667, 0.1777], ["C", 0.3333, 0.1667, 0.1777], ["C", 0.5, 0.5, 0.1777], ["C", 0.6667, 0.8333, 0.1777], ["C", 0.5, 1.0, 0.1777], ["C", 0.6667, 0.3333, 0.1777], ["C", 0.8333, 0.6667, 0.1777], ["C", 0.8333, 0.1667, 0.1777], ["Si", 1.0, 0.5, 0.2189], ["Si", 0.1667, 0.8333, 0.2189], ["Si", 0.0, 0.0, 0.2189], ["Si", 0.1667, 0.3333, 0.2189], ["Si", 0.3333, 0.6667, 0.2189], ["Si", 0.3333, 0.1667, 0.2189], ["Si", 0.5, 0.5, 0.2189], ["Si", 0.6667, 0.8333, 0.2189], ["Si", 0.5, 1.0, 0.2189], ["Si", 0.6667, 0.3333, 0.2189], ["Si", 0.8333, 0.6667, 0.2189], ["Si", 0.8333, 0.1667, 0.2189], ["C", 0.1667, 0.6667, 0.2326], ["C", 0.3333, 0.0, 0.2326], ["C", 0.1667, 0.1667, 0.2326], ["C", 0.3333, 0.5, 0.2326], ["C", 0.5, 0.8333, 0.2326], ["C", 0.5, 0.3333, 0.2326], ["C", 0.6667, 0.6667, 0.2326], ["C", 0.8333, 0.0, 0.2326], ["C", 0.6667, 0.1667, 0.2326], ["C", 0.8333, 0.5, 0.2326], ["C", 0.0, 0.8333, 0.2326], ["C", 0.0, 0.3333, 0.2326], ["H", 0.1667, 0.6667, 0.2558], ["H", 0.3333, 0.0, 0.2558], ["H", 0.1667, 0.1667, 0.2558], ["H", 0.3333, 0.5, 0.2558], ["H", 0.5, 0.8333, 0.2558], ["H", 0.5, 0.3333, 0.2558], ["H", 0.6667, 0.6667, 0.2558], ["H", 0.8333, 0.0, 0.2558], ["H", 0.6667, 0.1667, 0.2558], ["H", 0.8333, 0.5, 0.2558], ["H", 0.0, 0.8333, 0.2558], ["H", 0.0, 0.3333, 0.2558], ["O", 0.8442, 0.5213, 0.6728], ["Ti", 0.363, 0.0289, 0.6555], ["Ta", 0.2549, 0.5503, 0.8321], ["Ta", 0.6308, 0.0045, 0.7049], ["O", 0.7344, 0.4117, 0.7348], ["Ta", 0.354, 0.2736, 0.8482], ["O", 0.4627, 0.4784, 0.9647], ["O", 0.1575, 0.1438, 0.8469], ["O", 0.9036, 0.7426, 0.9076], ["O", 0.7607, 0.3352, 0.8236], ["O", 0.8384, 0.6734, 0.6312], ["O", 0.1109, 0.6293, 0.6883], ["O", 0.4558, 0.8873, 0.6865], ["O", 0.836, 0.2043, 0.6303], ["Ti", 0.819, 0.7182, 0.8734], ["O", 0.5551, 0.998, 0.8673], ["O", 0.7925, 0.9956, 0.6852], ["O", 0.6846, 0.6941, 0.6768], ["O", 0.3839, 0.504, 0.76], ["Ti", 0.6183, 0.1456, 0.8362], ["O", 0.3443, 0.2614, 0.8036], ["O", 0.9184, 0.937, 0.8692], ["O", 0.1437, 0.8326, 0.9629], ["O", 0.6401, 0.5471, 0.881], ["Ta", 0.6806, 0.1996, 0.9393], ["O", 0.8019, 0.5731, 0.7889], ["Ta", 0.4782, 0.6344, 0.7277], ["Ta", 0.3253, 0.8657, 0.8051], ["O", 0.2625, 0.8421, 0.8418], ["O", 0.2839, 0.976, 0.8893], ["O", 0.5213, 0.1596, 0.9152], ["O", 0.3306, 0.1608, 0.9611], ["Ta", 0.8247, 0.8777, 0.6598], ["O", 0.8443, 0.1839, 0.9639], ["O", 0.0103, 0.4898, 0.9641], ["O", 0.6717, 0.3403, 0.6315], ["Ti", 0.0831, 0.1014, 0.8853], ["Ti", 0.3664, 0.8736, 0.8785], ["O", 0.8499, 0.3219, 0.917], ["N", 0.3854, 0.4704, 0.8467], ["O", 0.1538, 0.8206, 0.6286], ["Ti", 0.1212, 0.9103, 0.7527], ["O", 0.1215, 0.3338, 0.7505], ["Ta", 0.2713, 0.287, 0.769], ["Ta", 0.1831, 0.5151, 0.767], ["O", 0.2147, 0.8812, 0.6782], ["N", 0.5094, 0.5047, 0.6332], ["Ta", 0.8208, 0.3417, 0.6544], ["O", 0.3748, 0.8228, 0.9161], ["Ta", 0.9033, 0.5203, 0.8169], ["O", 0.3431, 0.6687, 0.6313], ["O", 0.681, 0.9824, 0.9148], ["O", 0.573, 0.4051, 0.6892], ["Ti", 0.9868, 0.8296, 0.9439], ["Ti", 0.27, 0.7822, 0.7053], ["Ta", 0.5078, 0.6146, 0.877], ["O", 0.6533, 0.8213, 0.9659], ["Ti", 0.3261, 0.5011, 0.9442], ["N", 0.3201, 0.6842, 0.7993], ["Ta", 0.0292, 0.7094, 0.6609], ["O", 0.1638, 0.3458, 0.9656], ["O", 0.4956, 0.2116, 0.8479], ["O", 0.1409, 0.09, 0.7585], ["O", 0.9556, 0.7567, 0.7408], ["O", 0.1094, 0.0142, 0.9183], ["O", 0.7856, 0.1144, 0.8428], ["O", 0.4161, 0.2762, 0.7433], ["O", 0.5152, 0.0306, 0.8055], ["O", 0.2919, 0.6624, 0.7366], ["O", 0.4493, 0.1381, 0.6862], ["Ta", 0.3467, 0.5127, 0.6515], ["O", 0.9761, 0.9712, 0.9652], ["O", 0.1767, 0.4502, 0.9179], ["O", 0.355, 0.6796, 0.8654], ["N", 0.3151, 0.2567, 0.8933], ["O", 0.3251, 0.1427, 0.6316], ["O", 0.9937, 0.5098, 0.6319], ["O", 0.1997, 0.4021, 0.801], ["O", 0.5326, 0.9959, 0.9637], ["O", 0.2622, 0.9025, 0.733], ["O", 0.0226, 0.5246, 0.7809], ["O", 0.6428, 0.6161, 0.7377], ["O", 0.3506, 0.6662, 0.9649], ["Ta", 0.7707, 0.0036, 0.8744], ["Ti", 0.6619, 0.5314, 0.6603], ["N", 0.6679, 0.3216, 0.9641], ["O", 0.589, 0.1119, 0.7318], ["O", 0.4875, 0.0054, 0.6311], ["O", 0.0646, 0.5119, 0.8378], ["Ti", 0.7874, 0.5893, 0.7502], ["Ta", 0.5527, 0.2693, 0.7188], ["Ta", 0.3265, 0.1245, 0.9189], ["O", 0.4823, 0.6469, 0.9185], ["O", 0.9756, 0.9906, 0.6314], ["O", 0.5945, 0.8489, 0.7293], ["N", 0.6619, 0.791, 0.865], ["Ta", 0.5319, 0.8387, 0.9376], ["O", 0.9534, 0.1565, 0.894], ["O", 0.961, 0.8245, 0.677], ["O", 0.1661, 0.8653, 0.7882], ["Ti", 0.0066, 0.3578, 0.9388], ["O", 0.8455, 0.6782, 0.965], ["O", 0.8928, 0.6442, 0.8452], ["N", 0.1849, 0.355, 0.6354], ["N", 0.3841, 0.545, 0.6934], ["O", 0.7395, 0.217, 0.6854], ["O", 0.6821, 0.8442, 0.6306]]}, "definitions": "The barrier for holes is the channel's valence edge less the insulator's, and that for electrons is the insulator's conduction edge less the channel's. By our own rule, the glass's valence edge passes over one filled level for every 20 anions, which in oxides usually puts it 0.2 to 0.7 eV under the highest, and with nitrogen can put it further. Its conduction edge passes over up to as many empty levels that are spread over fewer than ten atoms.", "notes_on_the_results": {"known_limit": "Against 12 measured cases on GaN and SiC, ten of this method's conduction edges were within about 0.8 eV, as often high as low. MgO's was about 3 eV too low, and that of an oxide of Al and Ti 1.5 eV too high. So a change in the barrier for electrons between insulators was no better than predicting none. "}, "run_times": ["r²SCAN and HSE06 on the channel's crystal (8 atoms): 8 s on 16 vCPUs (Intel Xeon).", "melt, quench and vibrations of the glass with PET-MAD, 6 runs (102 atoms): 903 to 2,174 s each on 4 vCPUs (AMD EPYC, Intel Xeon).", "r²SCAN relaxation of the glass in the DFT code, 6 runs (102 atoms): 172 to 841 s each on 16 vCPUs (AMD EPYC, Intel Xeon).", "levels of the glass in the DFT code, once with HSE06 and twice with dielectric-dependent PBE0, 6 runs (102 atoms): 287 to 978 s each on 16 vCPUs (AMD EPYC, Intel Xeon).", "melt and quench of the insulator on the channel with PET-MAD, 10 runs (275 atoms): 921 to 2,234 s each on 16 vCPUs (AMD EPYC, Intel Xeon).", "r²SCAN relaxation of the stack in the DFT code, 10 runs (371 atoms): 203 to 427 s each on 16 vCPUs (AMD EPYC, Intel Xeon)."]}